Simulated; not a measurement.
{"formula": "ScRuIn", "space_group": "Cmcm", "property": "optical response and colour of a metal", "method": {"name": "r²SCAN", "program": "dft", "known_error": "In our tests on 21 metals, its reflectance near 633 nm missed the measured one by 4 percentage points in the median, but by 19 to 28 in copper, TiN and AuAl₂, and in an earlier test by 38 in VN."}, "notes": ["The spectrum is that of independent particles, without local fields or spin–orbit coupling. The free electrons' damping isn't calculated, but taken as 0.1 eV. The transitions between bands are smeared by 0.1 eV, and their lifetimes, which would smooth peaks and dips, are left out.", "A reflectance is a flat surface's at normal incidence, and the colour is that of its mirror reflection in daylight. They and ε are means over polarisations. The film is free-standing and has that mean ε, and the sunlight is AM1.5G. The sphere is far smaller than the wavelength, and a value for a range is a mean over photon energy.", "The lowest plasmon is taken as the first energy at which ε₁ rises through zero with an ε₂ under 2, or under 5 if that zero is sharp. The strongest peak of energy loss can lie far higher. Over 8 eV ε₁ often grazes zero, so the plasmon can be many eV wide, and another zero could have counted. Its energy hasn't been tested against measurement."], "structure": {"cell": {"a": 4.553, "b": 10.705, "c": 4.575}, "sites": [["Sc", "4c", 0, 0.1131, 0.25], ["Ru", "4c", 0, 0.7546, 0.25], ["In", "4c", 0, 0.3995, 0.25]], "relaxed_in": "r²SCAN", "starting_structure": "a calculated one from the Open Quantum Materials Database"}, "values": {"unscreened_plasma_energy_of_free_electrons_eV": 1.89, "least_unscreened_plasma_energy_over_polarisations_eV": 1.62, "polarisation_of_plasmon_and_onset": "along a", "lowest_plasmon_eV": 13.11, "interband_onset_eV": null, "reflectance_percent": {"450 nm": 51, "550 nm": 54, "633 nm": 51, "650 nm": 51}, "permittivity_at_633_nm": {"ε1": 8.2, "ε2": 22}, "interband_ε2": {"0.5 eV": 39, "0.75 eV": 39, "1 eV": 32, "1.25 eV": 33, "1.5 eV": 24, "2 eV": 22, "3 eV": 18, "5 eV": 9.7}, "colour_CIELAB": {"L*": 78, "a*": -3, "b*": 1, "C*": 3}, "sunlight_absorbed_by_an_opaque_piece_percent": 46, "daylight_through_a_10_nm_film_percent": 19, "width_of_hyperbolic_range_eV": 0.0, "absorption_of_a_small_sphere_in_water_um2_per_um3": {"400 to 700 nm": 12, "700 to 1350 nm": 4.3}, "mean_interband_ε2_from_800_to_2500_nm": 33}, "ground_state": {"method": "r²SCAN", "program": "dft", "energy_above_hull_meV_per_atom": 20, "magnetic_order": "none"}, "notes_on_the_results": {"notes": ["The free electrons' plasma energy is 1.89 eV (2.1 along a, 1.6 along b and 1.9 along c). The plasmon is given for light polarised along a, where the crystal conducts best. That polarisation's ε₁ first rises through zero at 0.30 eV, but with an ε₂ of 59 that is too damped to count as a plasmon. The lowest zero that is sharp, or has little loss, is the plasmon at 13.11 eV.", "For light polarised along a, the ε₂ of the transitions between bands is already over 1 at 0.3 eV, the lowest energy that is looked at, so no onset is given. A clear window, in which it stays under 1 just above the plasmon, is looked for only where the plasmon lies under 5 eV.", "At 633 nm, depending on the polarisation, it reflects 55% along a, 47% along b and 50% along c, a contrast of 8 points.", "The absorption of a small sphere of it in water has no strong, clear peak between 0.5 and 5 eV, but rises to 53 μm² per μm³ by 5 eV. The sphere's plasmon needs ε₁ near −3.5 and a small ε₂.", "From 2.33 eV to 2.94 eV, ε₁ is negative for one polarisation and positive for another, and that is the widest of several such stretches. But to count as hyperbolic it has to be larger in size than ε₂ in both, and no such range is 0.05 eV wide. Within that stretch it comes nearest at 2.64 eV, where ε is −1.3 + 17i along a, 3.6 + 22i along b and 4.6 + 18i along c.", "The remaining notes are on the crystal's structure and ground state.", "The crystal lies 20 meV per atom above another structure of this formula, one from Alexandria in space group I4mm."]}, "run_times": {"this_property": ["r²SCAN single point with independent-particle optics (6 atoms, 560 k-points, 140-point k-mesh for the optics, 94 bands, k·p interpolation between the k-points): 51 s on 4 vCPUs (Intel Xeon)."]}}